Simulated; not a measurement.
{"material": "amorphous B₃₄Y₃₀Si₁₉Al₁₇ oxynitride with 5% N", "nominal_atomic_percent": {"Al": 6.65, "B": 13.3, "N": 3.04, "O": 57.83, "Si": 7.43, "Y": 11.74}, "how_its_cells_were_made": "The learned potential PET-MAD-S 1.6 cooled 6 melts of about 100 atoms (starting temperature 3500 to 4300 K) at 97 to 120 K/ps, with its pressure corrected to DFT's, to 45% of their starting temperature, and then to 300 K in a few ps. VASP, in r²SCAN+rVV10 without spin, then relaxed each glass's atoms and volume at 0 K. Springs kept the hot anions from pairing. So fast a quench leaves more disorder than a real glass has, and the composition may really crystallise or unmix.", "cell": "Number 6 of 6. One cell's values scatter about the glass's.", "atoms_in_the_cell": {"Al": 7, "B": 14, "N": 3, "O": 59, "Si": 7, "Y": 12}, "structure": {"method": "A learned potential's quench, last relaxed in r²SCAN+rVV10 by our DFT code.", "cubic_cell_side_angstrom": 10.58, "positions_angstrom": {"Al": [[4.78, 2.12, 2.31], [5.7, 8.43, 4.42], [0.86, 0.34, 0.04], [10.22, 6.83, 7.42], [9.25, 6.68, 2.02], [8.05, 6.81, 10.0], [8.43, 9.36, 10.54]], "B": [[4.24, 6.49, 0.64], [0.15, 8.64, 9.29], [2.95, 9.43, 8.84], [8.18, 4.53, 1.91], [2.41, 0.7, 1.77], [7.27, 0.4, 6.83], [4.79, 1.46, 10.21], [5.5, 5.9, 5.15], [8.25, 3.69, 7.83], [1.84, 1.18, 4.68], [4.5, 2.93, 8.05], [1.26, 2.1, 8.32], [7.8, 1.25, 4.64], [5.86, 4.31, 3.35]], "N": [[5.39, 6.2, 6.57], [8.35, 5.39, 0.65], [4.5, 9.03, 5.71]], "O": [[10.57, 8.53, 7.93], [2.09, 1.54, 0.75], [4.24, 5.18, 0.36], [3.97, 8.47, 8.71], [6.25, 4.81, 4.62], [6.58, 6.03, 8.98], [8.4, 3.08, 1.62], [1.36, 1.88, 6.96], [7.26, 4.25, 6.99], [7.56, 8.47, 9.3], [3.58, 0.85, 2.43], [7.63, 10.36, 1.08], [4.01, 2.83, 6.82], [8.99, 7.85, 3.42], [5.07, 6.76, 4.15], [2.94, 7.1, 1.05], [8.23, 0.28, 3.64], [2.46, 9.88, 7.62], [8.92, 5.15, 2.99], [6.21, 10.48, 7.59], [1.72, 3.32, 8.8], [6.07, 9.33, 2.94], [3.49, 8.69, 3.2], [0.99, 7.82, 9.95], [8.83, 7.87, 0.77], [9.52, 3.77, 7.33], [0.01, 2.62, 3.0], [2.0, 4.45, 2.61], [1.93, 8.27, 5.08], [8.53, 0.51, 7.24], [4.77, 2.56, 0.52], [5.25, 7.35, 0.7], [6.24, 1.39, 2.71], [0.61, 1.16, 9.04], [1.27, 5.44, 10.46], [0.19, 3.23, 0.53], [2.95, 5.65, 5.43], [2.93, 0.33, 4.91], [10.14, 9.68, 9.97], [4.71, 3.62, 3.21], [0.53, 6.99, 1.97], [0.63, 0.6, 4.66], [5.06, 0.24, 10.56], [9.72, 9.24, 5.35], [7.19, 8.24, 5.42], [9.28, 6.35, 8.8], [1.17, 6.01, 7.42], [1.6, 10.17, 1.88], [4.44, 1.79, 8.86], [6.66, 4.5, 2.25], [10.04, 0.83, 1.25], [7.96, 3.41, 9.12], [2.14, 2.5, 4.43], [5.13, 4.06, 8.53], [8.35, 2.43, 4.73], [9.25, 6.69, 5.93], [2.48, 9.86, 10.04], [0.46, 4.42, 4.84], [6.83, 0.78, 5.54]], "Si": [[9.87, 2.41, 1.56], [6.07, 5.17, 7.68], [1.12, 3.57, 3.63], [3.17, 9.27, 4.68], [8.76, 8.0, 5.04], [1.36, 6.85, 0.58], [7.0, 0.01, 2.52]], "Y": [[8.79, 4.43, 5.13], [4.23, 0.51, 6.8], [2.9, 7.33, 6.86], [10.06, 4.43, 9.52], [10.26, 9.9, 3.18], [6.39, 4.27, 0.01], [1.93, 4.07, 6.52], [2.44, 3.72, 0.43], [6.07, 8.28, 7.74], [2.66, 6.51, 3.56], [0.01, 0.03, 6.89], [4.17, 9.21, 1.14]]}}, "density": {"method": "The volume that VASP's r²SCAN+rVV10 gave after the learned potential's quench.", "known_error": "It was 4% from the measured density (root mean square) in 45 oxide glasses and dense films.", "g_per_cm3": 3.63}, "thermal_conductivity": {"method": "Calculated by the harmonic theory of Allen and Feldman, in r²SCAN+rVV10 without spin, by our plane-wave PAW DFT code. That relaxed the cell's atoms again at its volume, to 0.003 eV/Å, and found its force constants by perturbation theory, at 500 eV and Γ. They were interpolated to 4×4×4 wavevectors, with the long-ranged forces of the Born charges. A mode's diffusivity sums its couplings to the others by the heat flux, and we gave that sum's delta function a Gaussian's standard deviation of 1.4 meV, which is four spacings of the lower half of the modes. The modes have Bose–Einstein statistics, and the structure is frozen at every temperature. Anharmonicity, the long free paths of sound waves, any electrons' heat and a film's interfaces are left out.", "known_error": "It usually reads low, and it failed its check on films. For about 55 bulk oxide glasses at room temperature, it gave a median 0.8 of the measured value, and 0.65 to 1.1 for eight in ten. About a quarter of those were measured as diffusivities, which we multiplied by our own heat capacities. For 19 oxide and nitride films the median was 0.8 too, but that range was 0.5 to 1.6, and it predicted the changes between one laboratory's films no better than assuming none. In–Zn and In–Ga–Zn oxides read 0.45 to 0.75, and no oxide of Hf or Zr could be checked. Other temperatures are nearly unchecked, and the cold values can be much lower still, as Si₃N₄'s was at 100 K.", "at_300_k_w_per_m_k": 0.804, "along_x_y_and_z_at_300_k_w_per_m_k": [0.712, 0.847, 0.853], "by_temperature_w_per_m_k": {"100 K": 0.417, "150 K": 0.575, "200 K": 0.68, "250 K": 0.752, "300 K": 0.804, "400 K": 0.872, "500 K": 0.914, "600 K": 0.941}}, "dielectric_response": {"method": "Perturbation theory in r²SCAN+rVV10 by our DFT code, on a shifted 2×2×2 mesh, with the ions' part from the harmonic modes at Γ. One soft mode can dominate that part in a cell.", "known_error": "These weren't themselves checked against measurements. In 356 oxide cells both constants were a median 2% above those of a method in VASP, whose static constant erred by about 25% against measured oxides. That one was 1.6 to 1.8 times too high for five of nine films with much La or Zr, and only 0.4 to 0.6 of the four highest measured constants, those of Nb₂O₅, SrTa₂O₆, LaLuO₃ and a bismuth borate.", "electronic_dielectric_constant": 3.07, "static_dielectric_constant": 9.41, "mean_born_charges_e": {"Al": 2.84, "B": 2.22, "N": -2.24, "O": -1.88, "Si": 3.17, "Y": 3.71}}, "run_times": ["r²SCAN+rVV10 relaxation, perturbation theory with a field and Allen–Feldman sums in our DFT code (102 atoms): 358 s on 16 vCPUs (AMD EPYC)."]}